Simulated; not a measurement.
{"formula": "AgCr4SnSe8", "space_group": "F-43m", "property": "electric field gradients and quadrupole couplings", "method": {"name": "r²SCAN", "program": "dft", "known_error": "In our tests on 74 crystals, none a known magnet or with a U, 83 quadrupole couplings lay typically 10% from the measured ones, but small ones can be far off, and in four salts with nearly degenerate d orbitals Fe's Mössbauer splittings were mostly 1.6 to 3 times too large."}, "notes": ["The gradients are for atoms at rest. Vzz is the tensor's principal value of largest size. A coupling is the size of eQVzz/h, for the isotope's tabulated quadrupole moment Q (Stone, IAEA, INDC(NDS)-0833, 2021). A site's number counts its element's sites in the structure's order.", "Spin–orbit coupling is left out, which can move the gradients at and beside Sn. In our tests it moved some heavy elements' by next to nothing, and Bi's in Bi₂Se₃ by over half.", "The gradients are those of the magnetic state, whose order, uneven filling of the orbitals or slight distortion can give a site a gradient or an asymmetry that the structure's symmetry forbids. Where it makes a site's atoms differ, the largest is given. An NQR line leaves out the hyperfine field of that order, which would split it.", "The remaining notes are on the crystal's structure and ground state.", "Without a U, r²SCAN can turn an insulating sulfide or selenide with moments into a metal, as r²SCAN did GaV₄S₈ in our tests, though most such metals had no gap in HSE06 either.", "r²SCAN can give a metal moments that are too large, or that the real one lacks, and can choose the wrong order."], "caution": "Some of these results are doubtful; see the notes after them.", "values": {"sites": {"Ag": {"Vzz_1e21_V_per_m2": 0.0}, "Cr": {"Vzz_1e21_V_per_m2": -1.45, "asymmetry": 0.0, "Vzz_axis": "along ⟨111⟩", "isotope": "53Cr", "quadrupole_coupling_size_MHz": 5.27, "highest_NQR_line_MHz": 2.64}, "Sn": {"Vzz_1e21_V_per_m2": 0.0}, "Se1": {"Vzz_1e21_V_per_m2": 20.3, "asymmetry": 0.0}, "Se2": {"Vzz_1e21_V_per_m2": 2.03, "asymmetry": 0.0}}}, "structure": {"cell": {"a": 10.845}, "sites": [["Ag", "4a", 0, 0, 0], ["Cr", "16e", 0.6296, 0.6296, 0.6296], ["Sn", "4c", 0.25, 0.25, 0.25], ["Se", "16e", 0.3917, 0.3917, 0.3917], ["Se", "16e", 0.8612, 0.8612, 0.8612]], "relaxed_in": "r²SCAN", "starting_structure": "a guess, made by putting other elements into another crystal's structure, and relaxing or resizing it with learned potentials"}, "ground_state": {"method": "r²SCAN", "program": "dft", "energy_above_hull_meV_per_atom": 5, "magnetic_order": "ferromagnetic"}, "notes_on_the_results": {"notes": ["Among the atoms of Cr, Vzz lies along 4 different directions.", "By Löwdin's projections, Cr's d orbitals hold 4.72 electrons, and dxy + dx²−y² − (dxz + dyz)/2 − dz² is −0.03, with z along the axis of Vzz. These counts move charge from anions to cations, so they compare only between sites with like neighbours, and to about 0.03 electron. A positive imbalance makes Vzz more positive, but uneven p orbitals, which aren't counted, often outweigh it.", "At Se1 and Se2, a coarser mesh of k-points may change the gradient by up to a quarter, or by 0.04 × 10²¹ V/m² where it is small."]}, "run_times": {"this_property": ["r²SCAN single point with electric field gradients, 2 runs (14 atoms, spin-polarised): 43 s (7×7×7 k-mesh) and 90 s (9×9×9 k-mesh) on 16 vCPUs (AMD EPYC).", "r²SCAN single point (14 atoms, 8×8×8 k-mesh, spin-polarised): 61 s on 16 vCPUs (AMD EPYC).", "Together these used 52 vCPU-minutes."]}}